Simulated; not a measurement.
{"formula": "In2Ta3S6", "space_group": "R32", "property": "orbital make-up of the electronic states", "method": {"name": "r²SCAN, with Löwdin's projections of the states", "program": "our DFT code", "known_error": "In our tests on 61 crystals, our DFT code and VASP agreed within 0.05 eV on a centre and 1 point on a share nine times in ten, but another choice of orbitals often changes a share by 10 to 60% of itself, and typically moves a centre by 0.1 eV, or by 0.3 for an early metal's d and 0.7 for a metal's p."}, "notes": ["Our DFT code projects the states on free atoms' orbitals, made orthogonal by Löwdin's method, and our own script averages over energy, so counts and shares are approximate.", "A shell's centre is the mean energy of the middle 80% of its filled states, over all its element's atoms, and its marks are the means around their 10% and 90% points. Its count includes its share of the bonds, so a formally empty shell has one too.", "Energies are from the Fermi level, and states are counted down to −17 eV. A shell may have gaps between its marks, so its centre is a mean and needn't be a level. Weight in a distant band can pull a mark far out, and the centre too.", "Densities of states are of both spins, and are converged to about 5%, except beside narrow peaks and in dips. Those at the Fermi level are averaged over about 0.1 eV, so beside a steep edge they take in its tail.", "The rest of the states lies in shells that aren't named, such as most elements' outer s, or in no orbital, as between the atoms. Most metals' empty p shells aren't projected on, so their neighbours' counts and shares take in part of that weight.", "These states are calculated without spin–orbit coupling, which would split In 5p and Ta 5d."], "caution": "The crystal's structure or ground state is in some doubt; see the notes after the results.", "values": {"filled_shells": {"In 5s": {"electrons_per_atom": 1.7, "centre_eV": -3.89, "lower_mark_eV": -7.2, "upper_mark_eV": -1.3}, "In 5p": {"electrons_per_atom": 1.1, "centre_eV": null, "lower_mark_eV": null, "upper_mark_eV": -1.1}, "Ta 5d": {"electrons_per_atom": 4.0, "centre_eV": null, "lower_mark_eV": null, "upper_mark_eV": -0.4}, "S 3p": {"electrons_per_atom": 4.5, "centre_eV": -4.01, "lower_mark_eV": -6.3, "upper_mark_eV": -2.1}}, "states_at_the_fermi_level_per_eV_per_atom": 0.24, "mean_states_per_eV_per_atom_in_ranges_from_the_fermi_level": {"−1.5 to 0 eV": 0.38, "−0.3 to 0 eV": 0.3, "0 to 0.3 eV": 0.19, "0 to 1.5 eV": 0.17}, "shares_at_the_fermi_level_percent": {"Ta 5d": 74, "S 3p": 15, "In 5p": 4, "In 5s": 2, "the rest": 5}, "states_at_the_fermi_level_per_eV_per_atom_of_its_element": {"In 5s": 0.021, "In 5p": 0.057, "Ta 5d": 0.66, "S 3p": 0.066}}, "structure": {"cell": {"a": 5.793, "c": 25.495}, "sites": [["In", "6c", 0, 0, 0.1419], ["Ta", "3a", 0, 0, 0], ["Ta", "6c", 0, 0, 0.3332], ["S", "18f", -0.0017, 0.331, 0.6058]], "relaxed_in": "r²SCAN", "starting_structure": "a calculated one from the Materials Project"}, "ground_state": {"method": "r²SCAN", "program": "our DFT code", "energy_above_hull_meV_per_atom": 0, "magnetic_order": "none"}, "notes_on_the_results": {"notes": ["Part of In 5p lies far down, among the s bands, which pull its lower mark down to −13.8 eV, and can pull its centre too, which comes out at −4.82 eV, so neither is given as a value.", "Part of Ta 5d lies far down, among the s bands, which pull its lower mark down to −9.7 eV, and can pull its centre too, which comes out at −3.27 eV, so neither is given as a value.", "Within 1.5 eV of the Fermi level the density of states, per eV and atom and averaged over about 0.1 eV, is highest (0.72) at −0.60 eV. It stays above half of that from −0.93 to −0.28 eV. Within 1.5 eV of the Fermi level it is lowest (0.018) at +0.90 eV.", "The remaining notes are on the crystal's structure and ground state.", "The crystal's relaxation moved far from the starting structure."]}, "run_times": {"this_property": ["Our DFT code, r²SCAN single point with density of states (11 atoms, 7×7×7 k-mesh, 14×14×14 k-mesh for the density of states): 59 s on 16 vCPUs (AMD EPYC)."]}}